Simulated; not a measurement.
{"formula": "MoCl4", "space_group": "P-31m", "property": "relaxed structure and formation energy", "method": {"name": "r²SCAN+U+rVV10 (U = 2.7 eV on Mo)", "program": "dft", "known_error": "On oxides and halides with a U in our tests, it missed measured formation enthalpies by 0.03 eV per atom and volumes by 2% on average. Its competing phases and elements may have used any of our builds. Put on one zero, their energies agreed within 0.13 meV per atom in nine of ten, but about one magnetic run in fifty ended in another state."}, "notes": ["The hull is built from a list of measured and predicted phases of these elements, in the same method. Most of those were relaxed by a learned potential and then loosely by DFT, which in a few left the potential's cell as it was.", "The energies of the metals with a U, and of O₂, F₂ and Cl₂, each have a shift that is fitted to measured formation enthalpies.", "A label such as Cl1 counts that element's sites, in the structure's order.", "The formation energy is relative to Mo's fitted energy and Cl₂'s fitted energy.", "Another structure of this formula may hold other molecules, as an isomer does, and then isn't a form of the same compound.", "Its gap is called direct or indirect in the zone of the magnetic cell, which is twice as large as the crystal's primitive cell and folds its bands.", "r²SCAN+U+rVV10 can choose the wrong magnetic order, or give one to a crystal that really has none."], "caution": "Some of these results are doubtful; see the notes after them.", "structure": {"cell": {"a": 12.193, "c": 5.861}, "sites": [["Mo", "6i", 0.1751, 0.8249, 0], ["Cl", "6k", 0.1709, 0, 0.2176], ["Cl", "6k", 0.3342, 0, 0.7641], ["Cl", "12l", 0.1672, 0.4888, 0.2469]], "relaxed_in": "r²SCAN+U+rVV10 (U = 2.7 eV on Mo)", "before_relaxation": {"source": "a calculated one from the Materials Project", "space_group": "P-31m", "cell": {"a": 12.398, "c": 6.1}, "sites": [["Mo", "6i", 0.1727, 0.8273, 0], ["Cl", "6k", 0.1694, 0, 0.2062], ["Cl", "6k", 0.3298, 0, 0.7776], ["Cl", "12l", 0.1668, 0.4805, 0.2397]]}}, "values": {"formation_energy_eV_per_atom": -1.058, "energy_above_hull_meV_per_atom": 5, "band_gap_eV": 1.03, "gap_is_direct": true, "least_direct_gap_eV": 1.03, "density_g_per_cm3": 3.14, "volume_Å3_per_atom": 25.15, "magnetic_order": "antiferromagnetic", "kind_of_order_is_decided_in_this_method": true, "net_moment_μB_per_formula_unit": 0.0, "dimensions_of_bonding": 0, "is_polar": false, "nearest_neighbours_Å": {"Mo–Cl": 2.26}, "neighbours": {"Mo": "6 Cl (2 at 2.26, 2 at 2.47 and 2 at 2.51 Å) [MoCl₆ octahedron, uneven bonds, angles 82 to 99°]", "Cl1": "2 Mo at 2.51 Å (95° apart)", "Cl2": "2 Mo at 2.47 Å (97° apart)", "Cl3": "1 Mo at 2.26 Å"}, "shortest_distances_of_other_pairs_Å": {"Mo–Mo": 3.7}, "lowest_mixture_of_other_formulas": [{"formula": "MoCl5", "space_group": "P-1", "share_of_atoms": 0.6, "formation_energy_eV_per_atom": -0.9, "structure_is_from": "the Materials Project"}, {"formula": "MoCl3", "space_group": "C2/m", "share_of_atoms": 0.4, "formation_energy_eV_per_atom": -1.308, "structure_is_from": "the Materials Project"}], "energy_above_that_mixture_meV_per_atom": 5}, "measured": ["Measured on MoCl4 (α, P-31c): density 3.192 g/cm³.", "Measured on MoCl4 (phase not stated): density 3.2 g/cm³.", "Measured on MoCl4 (phase not stated): density 3.192 g/cm³.", "Measured on MoCl4 (phase not stated): formation enthalpy -114.8 kcal/mol (298 K).", "Measured on MoCl4 (phase not stated): formation enthalpy -479 kJ/mol (298 K).", "Measured on MoCl4 (phase not stated): formation enthalpy -476.7 kJ/mol (298 K)."], "notes_on_the_results": {"notes": ["DFT reaches this structure both by itself and after a learned potential has taken the relaxation's first steps. No distortion of lower symmetry was looked for, except any that an order of spins or orbitals brings, so the crystal may be unstable against one.", "Through its 6 Cl, Mo shares edges with 2 Mo.", "The strongest bonds, judged by their lengths, form separate Mo₆Cl₂₄ groups, and the shortest contact between those is Cl–Cl at 3.51 Å.", "Another structure of this formula, one from the Materials Project in space group P2/c, lies 2 meV per atom below the crystal, which counts as a tie, and has nearly the same volume.", "Occupations of the d shells' natural orbitals, out of 1 for each spin, with U = 2.7 eV on Mo: Mo, majority 0.99, 0.98, 0.46, 0.39, 0.37 and minority 0.38, 0.34, 0.23, 0.16, 0.15.", "The electrons with a U may settle in several states, and this is the lowest that a search found in this cell.", "A U works against bonds between atoms of Mo or W, and favours moments in their place. In our tests the U stretched the Mo–Mo pairs of four halides 0.6 to 0.7 Å beyond their measured lengths, which r²SCAN alone missed by 0.2 to 0.3. It stretched two other crystals' by 0.2, and left several as they were. In this crystal, atoms of Mo or W have moments, and their polyhedra share edges or faces. Not all such neighbours really bond. But if these do, their moments, their couplings and the gap may be false, and a form with shorter bonds may be more stable.", "The gap in r²SCAN+U+rVV10 may be too narrow, but a U on Mo or W can also open a gap in a crystal that is really a metal."]}, "run_times": {"relaxation_and_ground_state": ["r²SCAN+U+rVV10 single point, 26 runs (spin-polarised): from 9 s (30 atoms, 16 k-points) to 53 s (30 atoms, 128 k-points) on 16 vCPUs, summing to 9.8 min.", "r²SCAN+U+rVV10 single point (30 atoms, 20 k-points, light settings): 19 s on 4 vCPUs (Intel Xeon).", "r²SCAN+U+rVV10 search for the lowest filling of the orbitals (30 atoms, 12 k-points, spin-polarised, light settings): 24 min on 4 vCPUs (Intel Xeon).", "r²SCAN+U+rVV10 search for the lowest filling of the orbitals, 2 runs (spin-polarised, light settings): 47 s (60 atoms, 4 k-points) and 3.4 min (30 atoms, 12 k-points) on 16 vCPUs.", "r²SCAN+U+rVV10 relaxation, 5 runs (spin-polarised): from 24 s (30 atoms, 16 k-points, 6 steps) to 72 s (60 atoms, 30 k-points, 2 steps) on 16 vCPUs, summing to 3.6 min.", "r²SCAN+U+rVV10 single point with band energies, 2 runs (60 atoms, 30 k-points, spin-polarised): 64 s (bands at 12 k-points) and 2.7 min (bands at 61 k-points) on 16 vCPUs (AMD EPYC).", "Together these used 7.4 vCPU-hours."]}}